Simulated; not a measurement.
{"formula": "Ti", "space_group": "P6_3/mmc", "property": "dilute substitutional solute", "of": {"solute": "Mn"}, "method": {"name": "r²SCAN supercell, relaxed in a fixed cell and corrected for its strain", "program": "dft", "known_error": "In pure non-magnetic metals, plain r²SCAN missed 22 measured heats of solution by 0.13 eV on average and up to 0.5, 32 changes of volume by 0.6 Å³ and up to 3.8, with transition metals' the worst, and 18 bindings with a vacancy by 0.07 eV and up to 0.2, and all three heats at saturation were 0.3 to 0.7 eV too high."}, "notes": ["One atom of Mn took the place of one of Ti in a supercell of 48 atoms that repeats every 9.3 Å, and the atoms were relaxed in the fixed cell.", "No site between the atoms was calculated. Each relaxation kept its starting symmetry, so a lower form with less would have been missed. Zero-point motion and the entropy of vibrations are left out.", "The remaining notes are on the crystal's structure and ground state.", "A real form can lie above another if it is made at high pressure or temperature. DFT can also misrank two forms, as r²SCAN puts rutile above anatase, and hcp Co above bcc."], "caution": "The crystal's structure or ground state is in some doubt; see the notes after the results.", "structure": {"cell": {"a": 2.936, "c": 4.638}, "sites": [["Ti", "2c", "1/3", "2/3", 0.25]], "relaxed_in": "r²SCAN", "starting_structure": "a measured one from the Crystallography Open Database"}, "values": {"replaces": "Ti", "heat_of_solution_from_its_element_eV": 0.07, "heat_of_solution_at_saturation_eV": 0.32, "change_of_volume_Å3_per_solute_atom": -2.7, "solute_moment_μB": 3.7}, "ground_state": {"method": "r²SCAN", "program": "dft", "energy_above_hull_meV_per_atom": 22, "magnetic_order": "none"}, "notes_on_the_results": {"notes": ["Its heat of solution is 0.07 eV, counted from antiferromagnetic δ-Mn (space group Im-3m, lower in r²SCAN than its usual form). At saturation the heat is 0.32 eV, with a chemical potential, counted from the element at 0 K, of −0.25 eV for Mn, in equilibrium with solid TiMn (structure by analogy). That heat depends on how stable solid TiMn really is, for which only a predicted structure was used. The higher that is, the less dissolves.", "Relaxing moves the nearest atoms: 12 Ti by 0.02 Å inwards on average. By the cell's stress and the host's bulk modulus, each atom of Mn would shrink the crystal by 2.7 Å³, or 15% of a mean atom's volume. The Mn has a moment of 3.73 μB. A real solute's may fluctuate or be screened, which this calculation can't show, and its size and heat depend on it. The cell has a net moment of 3.73 μB, along the solute's. The host's largest moments, up to 0.14 μB, are on 6 Ti at 2.9 Å and 1 Ti at 4.6 Å from the solute's site.", "The remaining notes are on the crystal's structure and ground state.", "The crystal lies 22 meV per atom above another structure of this formula, one from the Materials Project in space group P6/mmm."]}, "run_times": {"this_property": ["Choice of a supercell: 3 s on 16 vCPUs (AMD EPYC).", "r²SCAN single point, 3 runs (2 atoms, 6,048 k-points): 6 to 9 s each on 4 vCPUs (AMD EPYC), summing to 24 s.", "r²SCAN single point, 2 runs (48 atoms, spin-polarised): 77 s (3×3×3 k-mesh) and 4.8 min (252 k-points) on 16 vCPUs (AMD EPYC).", "r²SCAN relaxation in a fixed cell, 3 runs (48 atoms, 3×3×3 k-mesh): from 39 s (3 steps) to 1.9 min (spin-polarised, 5 steps) on 16 vCPUs (AMD EPYC), summing to 3.5 min.", "Together these used 2.6 vCPU-hours.", "Its runs, timed or not, include those on the perfect crystal, but not any shared ones behind its elements' energies and its competing phases."]}}